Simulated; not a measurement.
{"formula": "Sr2CuO2Br", "space_group": "R-3m", "property": "point defect", "of": {"defect": "Li on Sr's site"}, "method": {"name": "DD-RSH-CAM supercell at one k-point, with the atoms held where r²SCAN left them after a search in PBEsol, and corrected for its size", "program": "VASP 6.6.1, with our DFT code for the band gap and the permittivities, and pydefect 0.10.1 for the correction", "known_error": "Four deep acceptors' levels were 0.4 to 1.2 eV deeper than measured."}, "notes": ["Charges from +1 to −1 were calculated, in a supercell of 48 atoms whose images lie 10.7 Å apart. There, at one mean-value k-point, away from Γ, VASP relaxed seven defect structures with PBEsol, and then, with r²SCAN, the best at each charge that the defect held. A relaxation stops, often at its first step in the second functional, once it is predicted to gain under 4 meV more in the first or 8 meV in the second, and that gain is counted. One that runs out of steps may have up to 50 meV left. The size correction (after Kumagai and Oba) uses a static permittivity of 7.4.", "Only the nearest neighbours are listed, so longer bonds may be left out.", "The remaining notes are on the crystal's structure and ground state.", "r²SCAN puts Cu's and Ag's filled d levels too high, so such a compound's gap is typically 0.8 to 1.5 eV too narrow, and can close."], "values": {"host_band_gap_eV": 5.52, "stable_charges": [0, -1], "transition_levels": [{"charges": "0/-1", "above_valence_band_eV": 2.88, "below_conduction_band_eV": 2.64}]}, "structure": {"cell": {"a": 4.043, "c": 28.322}, "sites": [["Sr", "6c", 0, 0, 0.2475], ["Cu", "3a", 0, 0, 0], ["O", "6c", 0, 0, 0.0633], ["Br", "3b", 0, 0, 0.5]], "relaxed_in": "r²SCAN", "starting_structure": "a measured one from the Crystallography Open Database"}, "ground_state": {"method": "r²SCAN", "program": "our DFT code", "energy_above_hull_meV_per_atom": 0, "magnetic_order": "none"}, "notes_on_the_results": {"notes": ["VASP then ran DD-RSH-CAM on four of the defect's structures and on the perfect cell, with the atoms held. Those are the states that were stable in r²SCAN or might become so, and the hybrid hasn't tested any other charge. The valence-band top is the perfect cell's highest level, moved by r²SCAN's step from its k-point to the true top, and the gap of 5.5 eV is DD-RSH-CAM's by our DFT code. DD-RSH-CAM's share of exact exchange falls from 100% at short range to 28% at long range, which is the inverse of the crystal's electronic permittivity, and is half way between at 0.4 Å. In our tests DD-RSH-CAM gives Cu₂O its measured gap, but makes those of CuCl, CuBr and CuI 0.5 to 0.8 eV too wide.", "As the Fermi level rises through the gap, the defect's charge goes from 0 to −1. (0/−1) lies 2.88 eV above the valence-band top and 2.64 eV below the conduction-band bottom. No positive state was found to be stable in the gap.", "Counting from the valence-band top, the study from r²SCAN's energies, in HSE06's gap of 4.2 eV, has (0/−1) at 1.39 eV. That puts (0/−1) 2.80 eV below HSE06's conduction-band bottom.", "At a charge of −1, it has 3 O at 2.16 Å, where Sr had 3 O at 2.42 Å and 3 Br at 3.27 Å (of which 3 Br are now 3.67 Å away), and lies 0.5 Å off the site. At a charge of 0, with one unpaired electron and 82% of the atoms' spin on one Cu, it has 2 O at 1.92 Å and 1 Br at 3.13 Å, where Sr had 3 O at 2.42 Å and 3 Br at 3.27 Å (of which 1 O is now 3.28 Å away and 2 Br are now 3.79 Å away), and lies 0.7 Å off the site."]}, "run_times": {"this_property": ["Our DFT code, r²SCAN DFPT permittivity and Born charges with their ground state (6 atoms, 121 k-points, further k-points of its own for the field's response): 17 s on 4 vCPUs (AMD EPYC).", "Our DFT code, RPA@r²SCAN dielectric matrix at one q-point with its ground state (6 atoms, 4 k-points, 1,200 empty bands, 150 eV screening cutoff): 11 s on 16 vCPUs (Intel Xeon).", "Our DFT code, DD-RSH-CAM single point (6 atoms, 100 k-points): 28 s on 16 vCPUs (Intel Xeon).", "Our DFT code, DD-RSH-CAM's screened stand-in single point with band energies (6 atoms, 100 k-points, bands at 1 k-point): 69 s on 16 vCPUs (Intel Xeon).", "Our DFT code, r²SCAN single point (6 atoms, 100 k-points): 4 s on 4 vCPUs (AMD EPYC).", "Our DFT code, HSE06 single point with band energies (6 atoms, 100 k-points, bands at 1 k-point): 21 s on 16 vCPUs (AMD EPYC).", "Our DFT code, r²SCAN single point with band energies (6 atoms, 144 k-points, bands at 4 k-points): 4 s on 4 vCPUs (AMD EPYC).", "Our DFT code, r²SCAN DFPT Γ-point phonons, permittivity and Born charges with their ground state (6 atoms, 121 k-points, further k-points of its own for the field's response): 15 s on 16 vCPUs (AMD EPYC).", "pydefect, finite-size charge corrections, 16 runs: 2 to 3 s each on 4 vCPUs, summing to 39 s.", "Its runs, timed or not, include those on the perfect crystal, and the semilocal search for the defect's structures."]}}